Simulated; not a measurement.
{"formula": "NbMoS4", "space_group": "Pm", "property": "band gap and magnetic moments under pressure", "method": {"name": "r²SCAN+rVV10, from cells of slightly less and more volume with the shape and atoms relaxed, at 0 K", "program": "dft", "known_error": "In our tests of r²SCAN on nine mostly stiff crystals without moments, the gap's dE/d ln V was on average 1.0 eV from the measured one and its dE/dP 7 meV per GPa, though a soft crystal's error per GPa can be many times that, and those tests say nothing of a magnet's slopes."}, "notes": ["Its molecules, chains or layers are only weakly bound to one another, so the modulus, and any slope per GPa, is rough.", "The remaining notes are on the crystal's structure and ground state.", "r²SCAN+rVV10 can choose the wrong magnetic order, or give one to a crystal that really has none."], "caution": "Some of these results are doubtful; see the notes after them.", "structure": {"cell": {"a": 5.665, "b": 3.268, "c": 6.349, "beta": 107.42}, "sites": [["Nb", "1a", 0, 0, 0], ["Mo", "1b", 0.4888, 0.5, 0.9996], ["S", "1a", 0.5717, 0, 0.7485], ["S", "1a", 0.7401, 0, 0.2505], ["S", "1b", 0.0777, 0.5, 0.7407], ["S", "1b", 0.2514, 0.5, 0.2578]], "relaxed_in": "r²SCAN+rVV10", "starting_structure": "a calculated one from the Materials Project"}, "values": {"gap_slope_with_pressure_meV_per_GPa": -30.4, "gap_slope_with_log_volume_eV": 1.23, "least_direct_gap_slope_with_log_volume_eV": 0.73, "log_moment_slope_with_log_volume": 2.1, "hydrostatic_bulk_modulus_GPa": 40.5}, "ground_state": {"method": "r²SCAN+rVV10", "program": "dft", "energy_above_hull_meV_per_atom": 13, "band_gap_eV": 0.13, "magnetic_order": "antiferromagnetic"}, "notes_on_the_results": {"notes": ["With 1% less and more volume (steps of 0.01 in ln V), and the shape and atoms relaxed, in the same magnetic order, the pressure changes by +0.43 and −0.38 GPa, which is a bulk modulus of 40.5 GPa. Each 1% of volume changes a by 0.12%, b by 0.13% and c by 0.70%, and the angles too.", "The r²SCAN+rVV10 gap changes by −13 meV when squeezed and by +12 meV when stretched, so dE/d ln V is 1.23 eV and dE/dP is −30.4 meV per GPa.", "The least direct gap changes by −7 meV when squeezed and by +7 meV when stretched, so its dE/d ln V is 0.73 eV and its dE/dP is −18.0 meV per GPa.", "The integral of the spin density's size, which is 0.10 μB per atom, changes by −2.16% when squeezed and by +2.03% when stretched, so d ln m/d ln V is 2.10.", "A slope of under 1 eV in the volume is within the method's error, so even its sign is unsure.", "The remaining notes are on the crystal's structure and ground state.", "In r²SCAN+rVV10, a gap as narrow as this crystal's is often half the real one, or less."]}, "run_times": {"this_property": ["r²SCAN+rVV10 relaxation in a fixed cell, 7 runs (12 atoms, 180 k-points, spin-polarised): from 20 s (1 step) to 54 s (5 steps) on 16 vCPUs (AMD EPYC), summing to 4.6 min.", "r²SCAN+rVV10 single point with band energies, 3 runs (12 atoms, 180 k-points, bands at 153 k-points, spin-polarised): 27 to 35 s each on 16 vCPUs (AMD EPYC), summing to 94 s.", "Together these used 99 vCPU-minutes."]}}